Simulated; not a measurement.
{"formula": "Hf2V4Al3C3", "space_group": "C2/c", "property": "relaxed structure and formation energy", "method": {"name": "r²SCAN", "program": "dft", "known_error": "On alloys and other crystals with few anions or none in our tests, it missed measured formation enthalpies by 0.05 eV per atom and volumes by 1.5% on average. Its competing phases and elements may have used any of our builds. Put on one zero, their energies agreed within 0.13 meV per atom in nine of ten, but about one magnetic run in fifty ended in another state."}, "notes": ["A learned potential took the relaxation's first steps, and DFT finished it. No distortion of lower symmetry was looked for, except any that an order of spins or orbitals brings, so the crystal may be unstable against one.", "In our tests the cohesive energies of 22 transition metals missed by 0.4 eV per atom on average, and a compound carries its elements' errors in proportion.", "The states at the Fermi level are averaged over about 0.1 eV.", "A label such as V1 counts that element's sites, in the structure's order.", "The formation energy is relative to hcp Hf, bcc V, fcc Al and graphite.", "Our list of phases has no other structure of this formula, so none was compared."], "values": {"formation_energy_eV_per_atom": -0.696, "energy_above_hull_meV_per_atom": 0, "cohesive_energy_eV_per_atom": 6.12, "band_gap_eV": 0.0, "states_at_fermi_level_per_eV_per_atom": 0.5, "unenhanced_sommerfeld_coefficient_mJ_per_K2_per_mol_of_atoms": 1.18, "density_g_per_cm3": 7.21, "volume_Å3_per_atom": 13.01, "magnetic_order": "none", "formation_energy_with_spin_orbit_eV_per_atom": -0.696, "band_gap_with_spin_orbit_eV": 0.0, "states_at_fermi_level_with_spin_orbit_per_eV_per_atom": 0.5, "dimensions_of_bonding": 3, "is_polar": false, "nearest_neighbours_Å": {"V–C": 1.99, "Hf–C": 2.29, "Al–Al": 2.62}, "neighbours": {"Hf": "3 C (2 at 2.29 and 1 at 2.31 Å), 8 V at 2.98 to 3.09 Å, 6 Al at 3.09 to 3.31 Å and 2 Hf at 3.38 and 3.65 Å", "V1 and V2": "3 C at 1.99 to 2.03 Å, 5 V at 2.70 to 3.07 Å, 3 Al at 2.73 to 2.75 Å and 4 Hf at 2.98 to 3.09 Å", "Al1 and Al2": "4 Al at 2.62 Å, 4 V at 2.73 to 2.75 Å and 4 Hf at 3.09 to 3.31 Å", "C1 and C2": "4 V at 1.99 to 2.03 Å and 2 Hf at 2.29 to 2.31 Å [CV₄Hf₂ octahedron, angles 83 to 99°]"}, "lowest_mixture_of_other_formulas": [{"formula": "VAl", "space_group": "P2_1/m", "share_of_atoms": 0.333, "formation_energy_eV_per_atom": -0.351, "structure_is_from": "OQMD"}, {"formula": "HfC", "space_group": "Fm-3m", "share_of_atoms": 0.333, "formation_energy_eV_per_atom": -1.086, "structure_is_from": "the Materials Project"}, {"formula": "V2AlC", "space_group": "P6_3/mmc", "share_of_atoms": 0.333, "formation_energy_eV_per_atom": -0.59, "structure_is_from": "the Materials Project"}], "energy_above_that_mixture_meV_per_atom": -21}, "structure": {"cell": {"a": 9.072, "b": 5.222, "c": 13.531, "beta": 103.07}, "sites": [["Hf", "8f", 0.0422, 0.0802, 0.8884], ["V", "8f", 0.1095, 0.4075, 0.0769], ["V", "8f", 0.2284, 0.4213, 0.4231], ["Al", "4e", 0, 0.4331, 0.25], ["Al", "8f", 0.242, 0.1569, 0.2516], ["C", "4c", 0.25, 0.25, 0], ["C", "8f", 0.0852, 0.2558, 0.5]], "relaxed_in": "r²SCAN", "before_relaxation": {"source": "a calculated one from the Open Quantum Materials Database", "space_group": "C2/c", "cell": {"a": 9.103, "b": 5.244, "c": 13.551, "beta": 103.09}, "sites": [["Hf", "8f", 0.0431, 0.0809, 0.8898], ["V", "8f", 0.1096, 0.4084, 0.0772], ["V", "8f", 0.2277, 0.4205, 0.4228], ["Al", "4e", 0, 0.4312, 0.25], ["Al", "8f", 0.2421, 0.1558, 0.2515], ["C", "4c", 0.25, 0.25, 0], ["C", "8f", 0.0848, 0.2542, 0.5]]}}, "notes_on_the_results": {"notes": ["The values with spin–orbit coupling rest on a further run, with no atom moved. All the others leave it out. The coupling's change in the states at the Fermi level is only rough, above all near a band's edge, since its tetrahedra aren't corrected for the bands' curvature.", "The hull is built from a list of measured and predicted phases of these elements, in the same method. Most of those were relaxed by a learned potential and then loosely by DFT, which in a few left the potential's cell as it was. Where a further search of such a phase's structure and magnetic order ended lower and lowers the hull, that result counts.", "Through its 3 C, Hf shares edges with 1 Hf and 2 V, and corners with 1 Hf (Hf–C–Hf 180°) and 8 V. Through its 3 C, each V shares edges with 1 Hf and 2 V, and corners with 4 Hf and 5 V (V–C–V 95 to 180°). That count leaves out Al.", "The relaxed crystal is itself among the listed phases, one from OQMD.", "No lower state came from starting with parallel or opposed spins."]}, "run_times": {"relaxation_and_ground_state": ["The learned potential PET-OMat, first guess at the structure, which DFT may not use (24 atoms): 8 s on 4 vCPUs (AMD EPYC).", "r²SCAN single point, 13 runs: from 9 s (24 atoms, 120 k-points, spin-polarised, light settings) to 58 s (24 atoms, 300 k-points) on 16 vCPUs, summing to 6.5 min.", "r²SCAN relaxation (24 atoms, 144 k-points, 6 steps): 29 s on 16 vCPUs (Intel Xeon).", "r²SCAN single point with band energies (24 atoms, 192 k-points, bands at 234 k-points): 50 s on 16 vCPUs (Intel Xeon).", "r²SCAN single point with density of states (24 atoms, 72 k-points, 576-point k-mesh for the density of states): 26 s on 16 vCPUs (Intel Xeon).", "r²SCAN+SOC single point with density of states (24 atoms, 72 k-points, 576-point k-mesh for the density of states): 2.2 min on 16 vCPUs (Intel Xeon).", "Together these used 2.8 vCPU-hours."]}}